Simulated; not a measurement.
{"formula": "LaCrAl11", "space_group": "C2/m", "property": "magnetic ground state among collinear orders", "method": {"name": "r²SCAN", "program": "dft", "known_error": "On metals of V to Ni other than oxides and halides in our tests, it told rightly whether a magnet has a net moment or is an antiferromagnet in 82 of 96, made strong magnets' net moments 14% too large on average, and gave moments to 13 of 22 that have no magnetic order. Its competing phases and elements may have used any of our builds. Put on one zero, their energies agreed within 0.13 meV per atom in nine of ten, but about one magnetic run in fifty ended in another state."}, "notes": ["The moments are spins alone, and a site's is that within a sphere whose radius is about 0.4 of its atom's shortest bond.", "A label such as Al1 counts that element's sites, in the structure's order.", "r²SCAN puts the magnetic metals Cr, Fe and Co too low in energy beside many of their compounds, so one that has been made can seem unstable, most of all where that element is among its competing phases.", "Plain r²SCAN's moments in the antiferromagnetic metals that we tested were about right where the measured ones are large, but 1 to 2 μB too high where those are about 2 μB or less. Plain r²SCAN also gives moments, small or large, to many metals that have no magnetic order."], "caution": "Some of these results are doubtful; see the notes after them.", "structure": {"cell": {"a": 5.255, "b": 12.853, "c": 7.147, "beta": 111.15}, "sites": [["La", "2a", 0, 0, 0], ["Cr", "2d", 0, 0.5, 0.5], ["Al", "2c", 0, 0, 0.5], ["Al", "4e", 0.25, 0.25, 0], ["Al", "8j", 0.1111, 0.3889, 0.2307], ["Al", "8j", 0.1926, 0.1743, 0.3609]], "relaxed_in": "r²SCAN", "starting_structure": "a calculated one from the Alexandria database"}, "values": {"magnetic_order": "antiferromagnetic", "kind_of_order_is_decided_in_this_method": true, "net_moment_μB_per_formula_unit": 0.0, "site_moments_μB": {"Cr": [2.47, -2.47], "Al1": [0.05, -0.05]}, "list_of_orders": [{"order": "the ground state's order (spins opposed in none of the Cr–Cr pairs at 5.24 Å, all at 6.93 Å and none at 7.16 Å)", "energy_meV_per_magnetic_atom": -21}, {"order": "spins opposed in none of the Cr–Cr pairs at 5.24 Å, none at 6.93 Å and all at 7.16 Å", "energy_meV_per_magnetic_atom": -0.5}, {"order": "parallel spins", "energy_meV_per_magnetic_atom": 0}, {"order": "spins opposed in all of the Cr–Cr pairs at 5.24 Å, half at 6.93 Å and all at 7.16 Å", "energy_meV_per_magnetic_atom": 11.8}]}, "ground_state": {"method": "r²SCAN", "program": "dft", "energy_above_hull_meV_per_atom": 26}, "notes_on_the_results": {"notes": ["By their coarse meshes of k-points, the list's energies can be several meV off.", "Spins are parallel out to 5.26 Å, and opposed in all of the Cr–Cr pairs at 6.94 Å and in none at 7.15 Å. The spins form alternating (010) layers, 6.4 Å apart.", "This is the lowest state found from seven collinear starts. The list's distances and energies, per Cr, are from rougher runs with fewer k-points, on the structure relaxed from parallel spins. With the two compared states relaxed and with the full k-points, this state lies 26 meV per Cr below parallel spins. The list leaves out further states, from +53 up."]}}